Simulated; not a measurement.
{"formula": "SnO2", "space_group": "Pbcn", "property": "relaxed structure and formation energy", "method": {"name": "r²SCAN", "program": "dft", "known_error": "On oxides and halides in our tests, it missed measured formation enthalpies by 0.07 eV per atom and volumes by 1% on average. Its competing phases and elements may have used any of our builds. Put on one zero, their energies agreed within 0.13 meV per atom in nine of ten, but about one magnetic run in fifty ended in another state."}, "notes": ["A learned potential took the relaxation's first steps, and DFT finished it. No distortion of lower symmetry was looked for, except any that an order of spins or orbitals brings, so the crystal may be unstable against one.", "The values with spin–orbit coupling rest on a further run, with no atom moved. All the others leave it out.", "The hull is built from a list of measured and predicted phases of these elements, in the same method. Most of those were relaxed by a learned potential and then loosely by DFT, which in a few left the potential's cell as it was.", "A label such as Sn1 counts that element's sites, in the structure's order.", "The formation energy is relative to grey Sn and O₂ molecules.", "A real form can lie above another if it is made at high pressure or temperature. DFT can also misrank two forms, as r²SCAN puts rutile above anatase, and hcp Co above bcc.", "The gap of an oxide of Zn, Cd, In or tetravalent Sn in r²SCAN is often half the real one."], "structure": {"cell": {"a": 4.721, "b": 5.758, "c": 15.903}, "sites": [["Sn", "4c", 0, 0.0297, 0.25], ["Sn", "8d", 0.0028, 0.3476, 0.084], ["O", "8d", 0.2082, 0.3745, 0.5294], ["O", "8d", 0.2128, 0.0719, 0.3622], ["O", "8d", 0.2271, 0.3035, 0.1949]], "relaxed_in": "r²SCAN", "before_relaxation": {"source": "a calculated one from the Materials Project", "space_group": "Pbcn", "cell": {"a": 4.727, "b": 5.763, "c": 15.926}, "sites": [["Sn", "4c", 0, 0.0281, 0.25], ["Sn", "8d", 0.0026, 0.3465, 0.0839], ["O", "8d", 0.2086, 0.3751, 0.5295], ["O", "8d", 0.2129, 0.0703, 0.3622], ["O", "8d", 0.2271, 0.302, 0.1949]]}}, "values": {"formation_energy_eV_per_atom": -1.858, "energy_above_hull_meV_per_atom": 11, "cohesive_energy_eV_per_atom": 4.84, "band_gap_eV": 1.95, "gap_is_direct": true, "least_direct_gap_eV": 1.95, "density_g_per_cm3": 6.95, "volume_Å3_per_atom": 12.01, "magnetic_order": "none", "formation_energy_with_spin_orbit_eV_per_atom": -1.85, "band_gap_with_spin_orbit_eV": 1.95, "least_direct_gap_with_spin_orbit_eV": 1.95, "dimensions_of_bonding": 3, "is_polar": false, "nearest_neighbours_Å": {"Sn–O": 2.03}, "neighbours": {"Sn1": "6 O (2 at 2.03, 2 at 2.06 and 2 at 2.10 Å) [SnO₆ octahedron, angles 78 to 100°]", "Sn2": "6 O (2 at 2.06 and 4 at 2.07 Å) [SnO₆ octahedron, angles 79 to 102°]", "O1": "3 Sn (2 at 2.06 and 1 at 2.07 Å)", "O2": "3 Sn (1 at 2.06 and 2 at 2.07 Å)", "O3": "3 Sn (1 at 2.03, 1 at 2.07 and 1 at 2.10 Å)"}, "shortest_distances_of_other_pairs_Å": {"Sn–Sn": 3.2}, "lowest_mixture_of_other_formulas": [{"formula": "Sn2O3", "space_group": "R-3", "share_of_atoms": 0.833, "formation_energy_eV_per_atom": -1.62, "structure_is_from": "OQMD"}, {"formula": "O2", "space_group": "C2/m", "share_of_atoms": 0.167, "formation_energy_eV_per_atom": -0.028, "structure_is_from": "the Materials Project"}], "energy_above_that_mixture_meV_per_atom": -503}, "measured": ["Measured on SnO2 (tetragonal, P42/mnm): band gap 3.6 eV.", "Measured on SnO2 (P42/mnm): band gap 3.6 eV (300 K, optical).", "Measured on SnO2 (tetragonal): band gap 3.6 eV (bulk value).", "Measured on SnO2 (P42/mnm): band gap 3.6 eV (bulk).", "Measured on SnO2 (P42/mnm): band gap 3.5 eV (n-type electrode).", "Measured on SnO2 (P42/mnm): band gap 3.7 eV (n-type).", "Measured on SnO2 (P42/mnm): cohesive energy 1381.1 kJ/mol (standard enthalpy of atomisation at 298 K).", "Measured on SnO2 (P42/mnm): cohesive energy 330 kcal/mol (atomization energy per formula unit).", "Measured on SnO2 (P42/mnm): cohesive energy 4.76 eV per atom (heats of formation).", "Measured on SnO2 (P42/mnm): density 6.99 g/cm³.", "Measured on SnO2 (rutile, P42/mnm): density 6.994 g/cm³.", "Measured on SnO2 (cassiterite, P42/mnm): density 6.9 g/cm³ (specific gravity).", "Measured on SnO2 (rutile, P42/mnm): formation enthalpy -138.8 kcal/mol.", "Measured on SnO2 (P42/mnm): formation enthalpy -577.6 kJ/mol, or -1.995 eV/atom (298 K).", "Measured on SnO2 (P42/mnm): volume 11.97 Å³/atom (diffraction).", "Measured on SnO2 (P42/mnm): volume 11.92 Å³/atom (diffraction)."], "notes_on_the_results": {"notes": ["Through its 6 O, each Sn shares edges with 2 Sn, and corners with 8 Sn (Sn–O–Sn 127 to 130°).", "The crystal lies 11 meV per atom above another structure of this formula, one from the Materials Project in space group P4_2/mnm. That structure has a formation energy of −1.869 eV per atom and 12.1 Å³ per atom, and is listed with 6 atoms in its primitive cell. On its own mesh of k-points, that structure's gap is 1.8 eV in r²SCAN.", "The relaxed crystal is itself among the listed phases, one from the Materials Project, and the Materials Project or the COD lists a sample in its space group.", "No moments survive from a start with parallel spins.", "The band gap is direct, at Γ."]}, "run_times": {"relaxation_and_ground_state": ["The learned potential PET-MAD, first guess at the structure, which DFT may not use (36 atoms): 10 s on 4 vCPUs (Intel Xeon).", "r²SCAN single point, 2 runs (36 atoms): 11 s (16 k-points) and 28 s (24 k-points, spin-polarised) on 4 vCPUs (AMD EPYC).", "r²SCAN single point (36 atoms, 100 k-points): 12 s on 16 vCPUs (AMD EPYC).", "r²SCAN relaxation (36 atoms, 24 k-points, 4 steps): 9 s on 16 vCPUs (AMD EPYC).", "r²SCAN single point with band energies (36 atoms, 24 k-points, bands at 47 k-points): 15 s on 16 vCPUs (AMD EPYC).", "r²SCAN single point with band energies (36 atoms, 24 k-points, bands at 4 k-points): 14 s on 4 vCPUs (AMD EPYC).", "r²SCAN+SOC single point with band energies (36 atoms, 16 k-points, bands at 12 k-points): 33 s on 16 vCPUs (AMD EPYC).", "Together these used 23 vCPU-minutes."]}}